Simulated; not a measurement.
{"formula": "MgZnZrO4", "space_group": "Imma", "property": "surface energy and band edges", "of": {"face": "(1 0 1)", "termination": "half a plane of Mg, with Zn at 0.68 Å beneath it as cut"}, "method": {"name": "r²SCAN on a slab, with HSE06 for the band edges that are marked so", "program": "dft", "known_error": "In our tests on ten faces, ionisation energies were on average 0.4 eV off in HSE06 and 0.8 in r²SCAN, and up to 1.1 and 1.7 too low (MgO), and seven faces' affinities 0.3 and 0.4 eV off on average, and up to 0.9 and 1.2; the surface energy is untested."}, "notes": ["The band edges are the crystal's own, and leave out the face's states in the gap.", "The cut leaves half of one plane on each side, and a face that ends in a whole plane can have very different values.", "The cut breaks 9.0 Mg–O (2.10 to 2.13 Å) and 6.0 Zn–O (2.03 Å) bonds per nm², for the two new faces together.", "The slab is bare and stoichiometric. A learned potential (PET-OMat) chose its cut and starting positions, from which r²SCAN relaxed it, with its middle held. A reconstruction may have been missed.", "The remaining notes are on the crystal's structure and ground state.", "The gap in r²SCAN is typically 20 to 30% too narrow, by our tests."], "values": {"surface_energy_J_per_m2": 1.13, "ionisation_energy_eV": 5.06, "electron_affinity_eV": 1.3, "ionisation_energy_hse06_eV": 5.8, "electron_affinity_hse06_eV": 0.89, "gap_at_face_eV": 3.18, "empty_surface_states_below_conduction_bottom_eV": 0.58, "tensile_surface_stress_averaged_over_directions_N_per_m": -1.6, "outer_atoms_move_out_from_slab_middle_A": {"Mg": -0.22}}, "structure": {"cell": {"a": 6.015, "b": 6.316, "c": 8.651}, "sites": [["Mg", "4c", 0.25, 0.25, 0.25], ["Zn", "4e", 0, 0.25, 0.638], ["Zr", "4a", 0, 0, 0], ["O", "8h", 0, 0.0184, 0.2393], ["O", "8i", 0.2327, 0.25, 0.0047]], "relaxed_in": "r²SCAN", "starting_structure": "a calculated one from the Alexandria database", "slab": {"atoms": 140, "thickness_A": 24.7, "surface_cell": {"a": 6.14, "b": 10.84, "gamma": 91.9}}}, "ground_state": {"method": "r²SCAN", "program": "dft", "energy_above_hull_meV_per_atom": 77, "magnetic_order": "none"}, "run_times": {"this_property": ["The learned potential PET-OMat, first guess at the structure, which DFT may not use (14 atoms): 13 s on 4 vCPUs (AMD EPYC).", "The learned potential PET-OMat, screening and relaxations of candidate slabs, 3 runs (at most 128 atoms): from 2.4 min (1 face) to 15 min (12 faces) on 16 vCPUs (AMD EPYC), summing to 22 min.", "r²SCAN relaxation in a fixed cell, 6 runs (cell with vacuum): from 20 s (70 atoms, 9 k-points, 7 steps) to 1.9 min (140 atoms, 4 k-points, 6 steps) on 16 vCPUs, summing to 5.7 min.", "r²SCAN single point, 8 runs (cell with vacuum): from 11 s (84 atoms, 4 k-points) to 84 s (140 atoms, 8 k-points) on 16 vCPUs, summing to 5.8 min.", "r²SCAN single point, 5 runs: from 21 s (14 atoms, 96 k-points) to 97 s (42 atoms, 16 k-points, cell with vacuum) on 4 vCPUs (Intel Xeon), summing to 3.4 min.", "r²SCAN single point with band energies, 3 runs (cell with vacuum): from 34 s (70 atoms, 16 k-points, bands at 16 k-points) to 5.1 min (140 atoms, 9 k-points, bands at 16 k-points) on 16 vCPUs, summing to 8.9 min.", "r²SCAN single point with band energies, 2 runs (14 atoms, bands at 1 k-point): 8 s (3×3×3 k-mesh) and 10 s (48 k-points) on 4 vCPUs (Intel Xeon).", "HSE06 single point with band energies (14 atoms, 3×3×3 k-mesh, bands at 3 k-points): 16 s on 16 vCPUs (Intel Xeon).", "HSE06 single point, 3 runs (4 k-points, cell with vacuum): from 14 s (42 atoms) to 4.3 min (84 atoms) on 16 vCPUs, summing to 6.2 min.", "Together these used 13 vCPU-hours.", "These runs were for 3 cuts of its faces together."]}}